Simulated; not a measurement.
{"film": "amorphous SnO₂", "defect": "one H in an oxygen vacancy", "method": "Plane-wave PAW DFT in our DFT code, at the one k-point (¼, ¼, ¼) and at the film's own fixed lattice. r²SCAN found the structures, with the middle of a smooth cutoff at 330 eV in the searches and then at 540 eV. HSE06, DD-PBE0 and HISS are single points at those structures, at 510 eV. DD-PBE0 has 1/ε∞ = 0.259 of exact exchange, by the film's calculated ε∞, and HISS is a double range-separated hybrid. An even number of electrons was relaxed without spin, and then tested for a lower magnetic state in r²SCAN, but in the hybrids only at saddles with a narrow gap. \"HSE06, relaxed\" is no single point, but has each structure converged again in HSE06. At each charge DFT relaxed starting structures about the site, and for a full shell that stayed there a learned potential proposed more. The lowest form at the site was taken, which needn't be the lowest in the cell. Where hops were searched, it then settled, step by step, into any lower minimum that it reaches with its electrons kept, either over less than 0.2 eV or, if that minimum is no hop away, by a way no higher than its lowest hop. Values are for the settled form unless they say otherwise. Only forms with the H on metal were searched, and a hydroxyl beside trapped electrons may lie lower, as one did by 1.1 eV in r²SCAN in a cell of amorphous SnO₂. Further electrons count as the defect's if a metal within 4.2 Å of the H has a good share of them, so their trap may be a new bond beside it. Some starts at −1 moved metals, an O or the H by 1 to 3 Å to make room for one, and how fast such a form arises is unknown. The learned potential followed up only the first round of those starts, and only where that gave a new or lower form. A formation energy has the Fermi level at the conduction edge, counts O from ½O₂ and H from ½H₂ at rest, and has Kumagai and Oba's correction for a charge's images. A level (q/q′) is the Fermi level at which those charges tie. Levels are counted from the same method's conduction edge in the perfect cell, with its atoms at rest, so a negative one is in the gap and a positive one in the band. A hop moves an O or H by over 1.5 Å to another site, or changes what an H is bonded to. It keeps any trapped electrons at every minimum and saddle on its way, and in r²SCAN has a barrier back of at least 0.15 eV. Its barrier is r²SCAN's highest saddle over the start, with no zero-point energy or correction for images. Where it has several, those within 0.1 eV of that one were tested too, and some lower ones, as where its prefactor is large. Its rate adds the waiting time over any of them that lengthens the wait by a quarter or more in some method. An untested one may still be the slowest. A rate is along that one way, and counts no time in any minimum but the start. A hop's end may fall further. A single hop may be undone, so these aren't the activation energies of diffusion. Rates are from harmonic transition-state theory with quantum modes and no thermal expansion, times Skodje and Truhlar's tunnelling factor for a parabolic barrier. A prefactor is one saddle's rate divided by exp(−barrier/kT), so it includes the zero-point energy, which the barrier leaves out. Every method's rate has r²SCAN's prefactor, in which any other mode within 15 cm⁻¹ of zero counts as 15. A site that has no such form, as one that traps nothing, has no value. A hop is a site's lowest of its sort in r²SCAN, even where the defect would sooner ionise. A site has no value where none of that sort was converged, and may have none where its search suggests a lower one, so those that have one needn't be typical. Nor has it one in a method in which the hop is shallow, with a filled level at its start or a counted saddle over the conduction edge or within 0.3 eV of it. Two sites of a cell that give the same values, as where they lead to one form, count once. Each quantity is over the sites that have it in all the methods shown, and a method that lacks over a fifth of its sites isn't shown. Sites are grouped by the metals about the vacant site, the hydroxyl's O or the hydride, and for a level about the O that was taken out.", "film's_making": "The film is modelled by 6 cubic and periodic cells of 156 atoms, with no surface and no hydrogen of their own. They're fully oxidised (Sn at +4), so no cation dopes them, and they have no carriers. A learned potential cooled each from a melt, at 30 K/ps from 1,900 to 700 K, at no pressure. r²SCAN relaxed the cells to zero pressure, though a cube keeps a shear stress, mostly of 1 to 2 GPa, and aged them: it put a vacancy (neutral, and +2) or a proton at each O, or a hydride beside each metal atom, relaxed, undid that and relaxed again, and kept forms that were over 0.04 eV lower with no O–O or metal–metal bond. A wider search can still find lower ones. A sputtered or ALD film isn't made so, and its structure may differ.", "known_errors": {"levels": "A random sample of defects was repeated, across some tens of amorphous oxides of In or Sn with various other cations. At the same structures, 34 r²SCAN levels differed in VASP by 0.03 eV, and 70 formation energies by 0.05 (root mean squares; 2 and 4% of the gap). From each method's conduction edge, 136 levels lay on average 0.53 eV higher in r²SCAN than in the RPA with G₀W₀'s edge, and 0.38 higher in HSE06 (20 and 14% of G₀W₀'s gap). DD-PBE0's and HISS's differed from the RPA's by 2 and 4% of it (root mean squares), though their gaps are 19 and 23% wider. None of those was a one-electron level, or that of a hydroxyl's own search. The following tests are of the same methods in amorphous In–Ga–Zn oxides, and not in this film. At 34 sites r²SCAN's search was repeated with twice the effort and another seed. Of their 60 forms, 49 kept their energy within 0.05 eV. Seven came out lower, by up to 0.4 eV (about 30% of r²SCAN's gap), and four higher, by up to 0.75. Forms in five compositions were relaxed again in cells eight times as large, in r²SCAN at the lower cutoff and with no new search. Some bare vacancies then gave their electrons to the band, and fell by 0.4 to 1.5 eV (30% of r²SCAN's gap or more), so the small cell can hold forms that a film wouldn't. They were all three neutral ones whose filled level lay within 0.3 eV of the conduction edge, three of 13 from there to 0.7, and seven of nine at +1 within 0.6, but none of 13 deeper forms. With electrons kept at the defect, 39 levels moved by 0.05 eV (root mean square; 4% of that gap), and 81 formation energies by 0.06, but 20 others, in which more than five atoms move over 0.5 Å, by 0.18 (15%). Those tests were made before starts that rearrange the film were added at −1. With about twice the starts, that form's energy then stayed within 0.05 eV at 11 of 16 sites, fell at two, by up to 0.7 eV (about half of r²SCAN's gap), and rose at three, by up to 0.5. In cells eight times as large, 20 forms with two electrons trapped beside one H were relaxed again too. Five of the nine whose filled level lay over r²SCAN's conduction edge or within 0.3 eV of it gave them to the band, but none of 11 deeper ones. With their electrons kept, their levels moved by 0.05 eV (root mean square; 3% of r²SCAN's gap).", "hops": "A random sample of defects was repeated, across some tens of amorphous oxides of In or Sn with various other cations. At the same structures, 55 r²SCAN barriers differed in VASP by 0.04 eV (root mean square; 5% of their mean). Against the RPA at the same structures, 227 barriers differed by 14% of their mean in r²SCAN, 8% in HSE06, 7% in DD-PBE0 and 18% in HISS (root mean squares). On average r²SCAN's were 7% lower, and HISS's 7% higher. The following tests are of the same methods in amorphous In–Ga–Zn oxides, and not in this film. At 34 sites r²SCAN's search was repeated with twice the effort and another seed. Of their 50 lowest barriers, 37 stayed within 0.05 eV. The rest moved by a median of 24%, and three several-fold, mostly as the defect began in another form. At the full cutoff and with opposite finite differences, 12 hops' r²SCAN prefactors moved by 0.08 of a decade (root mean square; 20%), but the harmonic approximation itself wasn't tested. Converged again in cells eight times as large, in r²SCAN at the lower cutoff, 61 barriers moved by 0.10 eV (root mean square; 12% of their mean), and most where the defect rearranges the film widely. Nine more had saddles whose filled level lay over r²SCAN's conduction edge or within 0.3 eV of it, and at least four of those ionised. Even with their electrons kept at the defect, the nine fell by 25% on average (17% in HSE06 at those structures), and two by over 75%."}, "lab_check": {"levels": "Nothing that this method gives for defects in this film has been checked against measurements. Against six measured amorphous oxides with Sn or Mg, HSE06's gaps were on average 31% too narrow, and HISS's and DD-PBE0's 12 and 15% off (root mean squares). What follows is of the same method in oxides of In, Ga and Zn alone. We found no measured thermodynamic level or formation energy of this defect in an amorphous film, so those and their trends with composition are unchecked. In crystalline ZnO, r²SCAN makes H on an O site a shallow donor, as is observed. Five of hydrogen's harmonic wavenumbers in crystalline ZnO and In₂O₃ were 5.3% from measured ones in r²SCAN (root mean square, with the stretches' anharmonicity taken out), which just misses our bar of 5%. This defect's two were 8% low and 5% high. HSE06's gap of amorphous InGaZnO₄ is 21% under measured ones, and DD-PBE0's and HISS's are 8 to 9% over.", "hops": "Nothing that this method gives for defects in this film has been checked against measurements. Against six measured amorphous oxides with Sn or Mg, HSE06's gaps were on average 31% too narrow, and HISS's and DD-PBE0's 12 and 15% off (root mean squares). What follows is of the same method in oxides of In, Ga and Zn alone. We found no measured barrier or rate that is known to be this defect's, so these values are unchecked. Models of films' anneals and transistors' drift that were built on like calculations have missed their tests against measurements."}, "density_g/cm³": 6.41, "sites": "12 in 6 cells, each chosen at random, apart from its cell's others", "the level (+1/−1) from the conduction edge, in eV": {"sites": 12, "note": "At 3 of the film's sites the form at charge −1 lies over 1 eV above another trap that its search found, and such sites raise the mean. At 6 of those 12 sites it rests on a form that is shallow in r²SCAN, with a filled level over the conduction edge or within 0.3 eV of it, and half or more of such forms ionised in a larger cell of an In–Ga–Zn oxide."}, "the level (+1/−1) from the conduction edge once each charge has made the most downhill of its lowest few hops, if any, in eV": {"sites": 10, "note": "At 3 of the film's sites the form at charge −1 lies over 1 eV above another trap that its search found, and such sites raise the mean. At 6 of those 10 sites it rests on a form that is shallow in r²SCAN, with a filled level over the conduction edge or within 0.3 eV of it, and half or more of such forms ionised in a larger cell of an In–Ga–Zn oxide."}, "the formation energy at charge +1, in eV": {"sites": 12}, "the formation energy at charge −1, in eV": {"sites": 12, "note": "At 3 of the film's sites the form at charge −1 lies over 1 eV above another trap that its search found, and such sites raise the mean. At 6 of those 12 sites it rests on a form that is shallow in r²SCAN, with a filled level over the conduction edge or within 0.3 eV of it, and half or more of such forms ionised in a larger cell of an In–Ga–Zn oxide."}, "the trapped electrons' Kohn–Sham level, where it's the highest filled one, at charge −1, from the conduction edge, in eV": {"sites": 11, "note": "It leaves out any site whose level is buried in the valence band in one of these methods, and so may be too shallow. At 6 of those 11 sites it rests on a form that is shallow in r²SCAN, with a filled level over the conduction edge or within 0.3 eV of it, and half or more of such forms ionised in a larger cell of an In–Ga–Zn oxide."}, "the energy of filling the same site's vacancy from H₂, from charge 0 to +1, for each H and with electrons at the conduction edge, in eV": {"sites": 9}, "the energy of filling the same site's vacancy from H₂, from charge +2 to +1, for each H and with electrons at the conduction edge, in eV": {"sites": 7}, "log10 of the rate per second of the lowest hop found at charge +1 (from H on metal to a hydroxyl), at 100 °C": {"sites": 9, "note": "At 1 of the 12 sites the hop is too fast for the theory in some method, and the mean takes its formula's rate all the same, up to kT/h."}, "log10 of the rate per second of the lowest hop found at charge +1 (from H on metal to a hydroxyl), at 250 °C": {"sites": 9, "note": "At 1 of the 12 sites the hop is too fast for the theory in some method, and the mean takes its formula's rate all the same, up to kT/h."}, "log10 of the rate per second of the lowest hop found at charge +1 (from H on metal to a hydroxyl), at 400 °C": {"sites": 9, "note": "At 1 of the 12 sites the hop is too fast for the theory in some method, and the mean takes its formula's rate all the same, up to kT/h."}, "log10 of the rate per second of the lowest hop found at charge +1 (H moves among the metals), at 100 °C": {"sites": 6}, "log10 of the rate per second of the lowest hop found at charge +1 (H moves among the metals), at 250 °C": {"sites": 6}, "log10 of the rate per second of the lowest hop found at charge +1 (H moves among the metals), at 400 °C": {"sites": 6}}